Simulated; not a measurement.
{"formula": "Ca2CuAuAs2", "space_group": "P-6m2", "property": "relaxed structure and formation energy", "method": {"name": "r²SCAN", "program": "dft", "known_error": "On compounds other than oxides and halides in our tests, it missed measured formation enthalpies by 0.06 eV per atom and volumes by 1.6% on average. Its competing phases and elements may have used any of our builds. Put on one zero, their energies agreed within 0.13 meV per atom in nine of ten, but about one magnetic run in fifty ended in another state."}, "notes": ["A learned potential took the relaxation's first steps, and DFT finished it. No distortion of lower symmetry was looked for, except any that an order of spins or orbitals brings, so the crystal may be unstable against one.", "The values with spin–orbit coupling rest on a further run, with no atom moved. All the others leave it out.", "The hull is built from a list of measured and predicted phases of these elements, in the same method. Most of those were relaxed by a learned potential and then loosely by DFT, which in a few left the potential's cell as it was.", "In our tests the cohesive energies of 22 transition metals missed by 0.4 eV per atom on average, and a compound carries its elements' errors in proportion.", "The states at the Fermi level are averaged over about 0.1 eV.", "A label such as As1 counts that element's sites, in the structure's order.", "Our list of phases has no other structure of this formula, so none was compared."], "values": {"formation_energy_eV_per_atom": -0.943, "energy_above_hull_meV_per_atom": 27, "cohesive_energy_eV_per_atom": 3.81, "band_gap_eV": 0.0, "states_at_fermi_level_per_eV_per_atom": 0.02, "unenhanced_sommerfeld_coefficient_mJ_per_K2_per_mol_of_atoms": 0.05, "density_g_per_cm3": 6.39, "volume_Å3_per_atom": 21.25, "magnetic_order": "none", "formation_energy_with_spin_orbit_eV_per_atom": -0.949, "band_gap_with_spin_orbit_eV": 0.0, "states_at_fermi_level_with_spin_orbit_per_eV_per_atom": 0.016, "dimensions_of_bonding": 3, "is_polar": false, "nearest_neighbours_Å": {"Au–As": 2.49, "Cu–As": 2.49, "Ca–Cu": 3.17}, "neighbours": {"Ca": "3 Cu at 3.17 Å, 6 As (3 at 3.17 and 3 at 3.20 Å) and 3 Au at 3.20 Å [CaAs₆ octahedron, angles 85 to 95°]", "Cu": "3 As at 2.49 Å and 6 Ca at 3.17 Å [CuAs₃ trigonal plane]", "Au": "3 As at 2.49 Å and 6 Ca at 3.20 Å [AuAs₃ trigonal plane]", "As1": "3 Au at 2.49 Å and 6 Ca at 3.20 Å", "As2": "3 Cu at 2.49 Å and 6 Ca at 3.17 Å"}, "shortest_distances_of_other_pairs_Å": {"Ca–Ca": 3.92}, "lowest_mixture_of_other_formulas": [{"formula": "CaAuAs", "space_group": "P6_3/mmc", "share_of_atoms": 0.5, "formation_energy_eV_per_atom": -0.992, "structure_is_from": "the Materials Project"}, {"formula": "CaCuAs", "space_group": "P6_3/mmc", "share_of_atoms": 0.5, "formation_energy_eV_per_atom": -0.946, "structure_is_from": "the Materials Project"}], "energy_above_that_mixture_meV_per_atom": 27}, "structure": {"cell": {"a": 4.306, "c": 7.939}, "sites": [["Ca", "2g", 0, 0, 0.2469], ["Cu", "1c", "1/3", "2/3", 0], ["Au", "1f", "2/3", "1/3", 0.5], ["As", "1d", "1/3", "2/3", 0.5], ["As", "1e", "2/3", "1/3", 0]], "relaxed_in": "r²SCAN", "before_relaxation": {"source": "a calculated one from the Open Quantum Materials Database", "space_group": "P3m1", "cell": {"a": 4.348, "c": 7.906}, "sites": [["Ca", "1a", 0, 0, 0], ["Ca", "1a", 0, 0, 0.4942], ["Cu", "1b", "1/3", "2/3", 0.2398], ["Au", "1c", "2/3", "1/3", 0.7333], ["As", "1b", "1/3", "2/3", 0.7665], ["As", "1c", "2/3", "1/3", 0.2523]]}}, "notes_on_the_results": {"notes": ["The crystal's relaxation began in space group P3m1 with 6 atoms in the primitive cell, and ended within 0.03 Å of the higher symmetry of space group P-6m2.", "Through its 6 As, Ca shares faces with 2 Ca, edges with 6 Ca, 3 Cu and 3 Au, and corners with 12 Ca (Ca–As–Ca 134°), 3 Cu and 3 Au. Through its 3 As, Cu shares edges with 6 Ca, and corners with 6 Ca and 6 Cu (Cu–As–Cu 120°). Through its 3 As, Au shares edges with 6 Ca, and corners with 6 Ca and 6 Au (Au–As–Au 120°).", "The formation energy is relative to fcc Ca, fcc Cu, fcc Au and black As (not its usual form).", "No lower state came from starting with parallel spins.", "It has no gap, as the valence and conduction bands overlap, by at least 0.33 eV.", "With spin–orbit coupling it has no gap, as the valence and conduction bands overlap by at least 0.12 eV. Without it there is none, as they overlap by at least 0.33 eV. The two overlaps come from different k-points, so a change in them needn't all be the coupling's."]}, "run_times": {"relaxation_and_ground_state": ["The learned potential PET-MAD, first guess at the structure, which DFT may not use (6 atoms): 10 s on 4 vCPUs (AMD EPYC).", "r²SCAN single point, 4 runs (6 atoms): from 10 s (320 k-points, light settings) to 17 s (320 k-points, spin-polarised, light settings) on 4 vCPUs (AMD EPYC), summing to 53 s.", "r²SCAN relaxation, 2 runs (6 atoms, 375 k-points): 27 s (5 steps) and 28 s (6 steps) on 4 vCPUs (AMD EPYC).", "r²SCAN relaxation (6 atoms, 972 k-points, 4 steps): 18 s on 16 vCPUs (AMD EPYC).", "r²SCAN single point with band energies, 2 runs (6 atoms, 405 k-points): 13 s (bands at 12 k-points) and 25 s (bands at 202 k-points) on 4 vCPUs (AMD EPYC).", "r²SCAN single point with band energies (6 atoms, 405 k-points, bands at 717 k-points): 14 s on 16 vCPUs (AMD EPYC).", "r²SCAN single point with density of states (6 atoms, 196 k-points, 1,568-point k-mesh for the density of states): 17 s on 4 vCPUs (AMD EPYC).", "r²SCAN+SOC single point with density of states (6 atoms, 196 k-points, 1,568-point k-mesh for the density of states): 23 s on 16 vCPUs (AMD EPYC).", "r²SCAN+SOC single point with band energies (6 atoms, 196 k-points, bands at 9 k-points): 29 s on 4 vCPUs (AMD EPYC).", "Together these used 28 vCPU-minutes."]}}